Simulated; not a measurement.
{"title": "Co-reactant's ligand exchange, on α-cristobalite SiO₂(101) with 4.9 single silanols per nm²: first TiF₄ binds at O–H and loses F as HF; and in this step NH₃ replaces the grafted group's F with NH₂, releasing HF", "sort": "co-reactant's ligand exchange", "process": "Steps of this sort occur in a co-reactant's half-cycle of atomic layer deposition. These molecules and this surface are one of many combinations that were calculated for comparison, and need not be a working process.", "equation": "O–TiF₃* + NH₃ → O–TiF₂(NH₂)* + HF", "notation": "A star marks what is bound to the surface. The atoms before a grafted atom count the surface's hydrogens that its ligands have taken, and it may be bonded to more.", "surface": "α-cristobalite SiO₂(101) with 4.9 single silanols per nm², carrying the product of O–H* + TiF₄ → O–TiF₃* + HF. Its Ti atom is bonded to one O and one OH of the face's own", "molecules": ["TiF₄, titanium tetrafluoride", "NH₃, ammonia", "HF, hydrogen fluoride"], "series": [{"series": "on several surfaces: first TiF₄ binds at X–H and loses F as HF; and in this step NH₃ replaces the grafted group's F with NH₂, releasing HF", "what_changes": "the surface", "here": "α-cristobalite SiO₂(101) with 4.9 single silanols per nm²"}, {"series": "on α-cristobalite SiO₂(101) with 4.9 single silanols per nm²: first MF₄ binds at O–H and loses F as HF; and in this step NH₃ replaces the grafted group's F with NH₂, releasing HF", "what_changes": "the central atom M", "here": "Ti"}, {"series": "on α-cristobalite SiO₂(101) with 4.9 single silanols per nm²: first TiL₄ binds at O–H and loses L as HL; and in this step NH₃ replaces the grafted group's L with NH₂, releasing HL", "what_changes": "the ligand L", "here": "F"}, {"series": "on α-cristobalite SiO₂(101) with 4.9 single silanols per nm²: first TiF₄ binds at O–H and loses F as HF; and in this step HY replaces the grafted group's F with Y, releasing HF", "what_changes": "the molecule HY", "here": "NH₃"}], "method": {"slab": "The slab was cut from the bulk crystal, with two sheets of tetrahedra. Its lowest layers are held at the bulk's places, and their cut bonds are capped with H. Its top was annealed with the learned potential PET-MAD-S 1.6, and r²SCAN+rVV10 then chose among several forms. The cell has r²SCAN+rVV10's own lattice constants. For this record DFT relaxed all but the 40 held atoms of the slab's 115 (TiSi₃₂H₁₅O₆₄F₃), in a periodic cell of 12.86 by 12.86 Å at 99° (1.63 nm²) that is 25 Å high. Any DFT that went into making the slab beforehand, as for its lattice constants, was done in our DFT code, another plane-wave PAW code.", "dft": "Plane-wave PAW DFT in VASP 6.6.1, with a cutoff of 500 eV, the Γ point alone, Gaussian smearing of 0.01 eV and a dipole correction. Each gas is one molecule in a box, at the same cutoff. The PAW datasets are VASP's F_GW_new, H_GW, N_GW_new, O_GW_new, Si and Ti_sv_GW, whose projectors are applied in real space on slabs. Structures were converged on r²SCAN+rVV10's own forces, to 0.03 eV/Å unless a doubt says otherwise, by our optimiser, in which a learned potential only chooses the next point. Each energy is then a single point from a fresh start, with its total moment held at a whole number. Where a closed shell on a slab had orbitals that polarise easily, or a narrow gap, a start with opposed moments was tried too, and a triplet if that won, if the gap was narrow or, in r²SCAN+rVV10, if one atom had filled and empty levels close together. A molecule with a small gap was tried at other total moments. Other methods began from r²SCAN+rVV10's moments, and on a slab kept an open shell's total. The lowest state is given, and that search can miss a lower one. The values in HSE06-D3(BJ), rev-vdW-DF2 and RPBE are such single points on r²SCAN+rVV10's structures, and not those methods' own minima or saddles. RPBE has no dispersion term, so can put a state that dispersion binds, as it does a large adsorbed molecule, far too high. Short launches in RPBE start each run, seed its spins, and print the charges of r²SCAN+rVV10's orbitals, which they then hold still. Their energies and forces, of which VASP can warn, aren't used.", "search": "Paths were searched with the potential PET-MAD (PET-MAD-S 1.6, learned from r²SCAN without spin), with D3(BJ) added. From 9 choices of reacting atoms it relaxed 209 poses with the bonds half made, tried to climb from 35 of them to saddles, and drove the bonds from 20 other starts, and found 31 paths, repeats included. The choices were of these sorts: at the grafted Ti, with the molecule's hydrogen going straight to the F; at the grafted Ti, with the molecule's proton passed on by an OH bonded to one Si; at the grafted Ti, with the molecule's proton passed on by an OH bonded to one Si and one Ti. A second learned potential made 160 further searches for saddles and relaxed 200 poses of the adsorbed gas. 8 of the lowest paths were then tried in DFT. The record gives one that runs downhill from the gas if there is one, and otherwise the lowest, preferring those without side reactions. Each saddle has a negative curvature in DFT, and was followed down on both sides. A lower path, or another reaction altogether, may exist. Any barrier between the gas and the path's start wasn't searched for in DFT.", "zero_point_terms": "They are harmonic, from the vibrations of 11 atoms at and around the reacting bonds, with all the others held. Each is for r²SCAN+rVV10's own states, and needn't suit a method whose value is between others. DFT's are from central differences of 0.03 Å, which soften the turning of an X–H, so that a free H₂'s or HF's reads up to about 200i cm⁻¹. "}, "known_errors": ["This sort of step missed our check against measurements. Against 4 measured apparent activation energies, of silanes with silica's OH and of water with Al–CH₃, with zero-point terms added, r²SCAN+rVV10 was off by 0.27 eV on average (31% of their mean size), and too low in 2. On the same structures the error was 0.26 eV (30%) in HSE06-D3(BJ), 0.28 eV (33%) in rev-vdW-DF2, 0.48 eV (56%) in RPBE. Of 5 differences over 0.3 eV between those cases, r²SCAN+rVV10 had the right sign in 3, and was off by 0.45 eV (55%) on average. One reference was measured in supercritical CO₂, and one is our slope through two measured rates. No barrier of a metal precursor, or on a nitride, was checked. As a rough test of energies, one molecule's ligand exchanges in r²SCAN+rVV10 released this share of a whole cycle's measured heat, which includes the film's condensation: 72% for Al₂O₃. These checks, and any counts of repeated searches, are from calculations in our DFT code, another code. On our DFT code's structures for 81 cases, VASP's barriers and energies differed from that code's by a mean 0.016 eV in r²SCAN+rVV10 (1.4% of their mean size), by 0.009 eV or less in HSE06-D3(BJ) and RPBE (under 1%), and by 0.031 eV in rev-vdW-DF2 (3%). In the 38 quickest of 64 cases that were repeated whole, r²SCAN+rVV10's values differed by a median 0.013 eV (1%). But three of those searches ended with another path or site, and had values up to fourfold, or 1.5 eV, apart.", "In 97 random steps of this kind, searched with one potential, a second search with twice the tries found a path more than 0.1 eV lower, or one with no barrier, in 16, where barriers averaged 0.9 eV. Three slower ones hadn't ended, and neither search can find a mechanism that wasn't among its routes.", "In our DFT code, a finer k-mesh moved barriers and reaction energies by under 0.01 eV on average (under 1%), and by 0.17 eV at most.", "Energies are electronic ones, extrapolated to no smearing, with no zero-point, thermal or entropy terms and no spin–orbit coupling. They hold for this slab and coverage, and the slab's size wasn't varied for this case."], "doubts": ["Some of these results are doubtful; see the notes after them."], "reacting_bonds": {"site_and_mechanism": "at the grafted Ti, with the molecule's hydrogen going straight to the F", "bonds_to_form": ["H117–F114", "Ti112–N116"], "bonds_to_break": ["N116–H117"], "bonds_free_to_break_or_stay": ["Ti112–F114"]}, "outcome": "One saddle was found on the path. The path's largest rise is from the path's start to the products apart.", "values": [{"quantity": "barrier", "definition": "The energy of the saddle less that of the path's start.", "eV": {"r²SCAN+rVV10": 1.54, "HSE06-D3(BJ)": 1.5, "rev-vdW-DF2": 1.38, "RPBE": 1.44}, "agreement": "The slab's 3 methods with dispersion span 0.16 eV, or 10% of r²SCAN+rVV10's value.", "zero_point_term_to_add_eV": {"r²SCAN+rVV10": -0.05}}, {"quantity": "saddle's energy from the gas", "definition": "The energy of the saddle less that of the reactants apart. It's negative where the saddle lies below the gas's level.", "eV": {"r²SCAN+rVV10": 0.46, "HSE06-D3(BJ)": 0.51, "rev-vdW-DF2": 0.42, "RPBE": 0.91}, "agreement": "The slab's 3 methods with dispersion agree on the sign, and span 0.09 eV, or 20% of r²SCAN+rVV10's value. RPBE, without dispersion, has the same sign as r²SCAN+rVV10.", "zero_point_term_to_add_eV": {"r²SCAN+rVV10": 0.06}}, {"quantity": "reverse barrier", "definition": "The energy of the saddle less that of the path's end.", "eV": {"r²SCAN+rVV10": 0.07, "HSE06-D3(BJ)": 0.14, "rev-vdW-DF2": 0.05, "RPBE": 0.16}, "agreement": "The slab's 3 methods with dispersion span 0.09 eV.", "zero_point_term_to_add_eV": {"r²SCAN+rVV10": 0.03}}, {"quantity": "largest rise", "definition": "Each method's own largest rise from one state to a later one, between the reactants and the products, among the states that it calculated. In r²SCAN+rVV10 it's from the path's start to the products apart.", "eV": {"r²SCAN+rVV10": 2.24, "HSE06-D3(BJ)": 2.05, "rev-vdW-DF2": 2.06, "RPBE": 1.76}, "agreement": "The slab's 3 methods with dispersion span 0.19 eV, or 8% of r²SCAN+rVV10's value.", "zero_point_term_to_add_eV": {"r²SCAN+rVV10": -0.16}}, {"quantity": "adsorption energy", "definition": "The energy of the path's start less that of the reactants apart. It's negative where the gas binds, before it reacts. Only places near the reacting sites were searched.", "eV": {"r²SCAN+rVV10": -1.09, "HSE06-D3(BJ)": -0.99, "rev-vdW-DF2": -0.96, "RPBE": -0.53}, "agreement": "The slab's 3 methods with dispersion agree on the sign, and span 0.13 eV, or 12% of r²SCAN+rVV10's value. RPBE, without dispersion, has the same sign as r²SCAN+rVV10.", "zero_point_term_to_add_eV": {"r²SCAN+rVV10": 0.11}}, {"quantity": "reaction energy", "definition": "The energy of the products apart less that of the reactants apart. It's negative where the step releases energy. The surface after was relaxed from this path's end, and may not be in its lowest form.", "eV": {"r²SCAN+rVV10": 1.15, "HSE06-D3(BJ)": 1.06, "rev-vdW-DF2": 1.11, "RPBE": 1.24}, "agreement": "The slab's 3 methods with dispersion agree on the sign, and span 0.09 eV, or 8% of r²SCAN+rVV10's value. RPBE, without dispersion, has the same sign as r²SCAN+rVV10.", "zero_point_term_to_add_eV": {"r²SCAN+rVV10": -0.05}}, {"quantity": "reaction energy to the lowest product found", "definition": "The same equation's energy, to the lowest product of a separate search over sites and conformers, which a learned potential proposed and DFT relaxed. No path to that product was calculated. This case's series take this value. Its route or site, before it relaxed: at the grafted Ti, with the molecule's hydrogen going straight to the F. In it Ti112 is bonded to F113, F114, O98, N116 and O105; N116 is bonded to H119, H118 and Ti112.", "eV": {"r²SCAN+rVV10": 1.02, "HSE06-D3(BJ)": 0.91, "rev-vdW-DF2": 0.95, "RPBE": 1.06}, "agreement": "The slab's 3 methods with dispersion agree on the sign, and span 0.11 eV, or 11% of r²SCAN+rVV10's value. RPBE, without dispersion, has the same sign as r²SCAN+rVV10."}, {"quantity": "reaction energy before anything leaves", "definition": "The energy of the path's end less that of the reactants apart.", "eV": {"r²SCAN+rVV10": 0.38, "HSE06-D3(BJ)": 0.37, "rev-vdW-DF2": 0.37, "RPBE": 0.76}, "agreement": "The slab's 3 methods with dispersion agree on the sign, and span 0.01 eV, or 3% of r²SCAN+rVV10's value. RPBE, without dispersion, has the same sign as r²SCAN+rVV10.", "zero_point_term_to_add_eV": {"r²SCAN+rVV10": 0.03}}, {"quantity": "desorption energy of what leaves", "definition": "The energy of the products apart less that of the path's end. It includes the surface's relaxation afterwards, and no barrier to it was searched for.", "eV": {"r²SCAN+rVV10": 0.77, "HSE06-D3(BJ)": 0.69, "rev-vdW-DF2": 0.74, "RPBE": 0.48}, "agreement": "The slab's 3 methods with dispersion agree on the sign, and span 0.08 eV, or 10% of r²SCAN+rVV10's value. RPBE, without dispersion, has the same sign as r²SCAN+rVV10.", "zero_point_term_to_add_eV": {"r²SCAN+rVV10": -0.08}}], "rate_constants": {"about": "log₁₀ of rates in s⁻¹ over one saddle at one site, by harmonic transition-state theory. Each takes its method's energies, and r²SCAN+rVV10's quantum vibrations of the atoms that the zero-point terms cover, with those under 50 cm⁻¹ raised to that. The spread is that of the methods with dispersion. It isn't the whole error, since tunnelling, other paths, anharmonic motion and the other atoms' entropy are left out. None is given where a barrier is too low for the theory, or from a molecule that the method binds by under 3kT. They haven't been checked against measurements, and aren't rates of growth or etching.", "tables": [{"of": "From the gas over the saddle. It's for a free site and an ideal gas at 1 Torr, and holds while adsorbed molecules mostly desorb again. None is given where they would mostly fill the site. The products lie above this saddle, so the whole step can be far slower.", "rates": [{"celsius": 200, "log10_per_second": {"r²SCAN+rVV10": null, "HSE06-D3(BJ)": -4.6, "rev-vdW-DF2": -3.6, "RPBE": -8.9}}, {"celsius": 300, "log10_per_second": {"r²SCAN+rVV10": -3.1, "HSE06-D3(BJ)": -3.6, "rev-vdW-DF2": -2.8, "RPBE": -7.1}, "spread_in_decades": 0.8}, {"celsius": 400, "log10_per_second": {"r²SCAN+rVV10": -2.5, "HSE06-D3(BJ)": -2.9, "rev-vdW-DF2": -2.2, "RPBE": -5.9}, "spread_in_decades": 0.7}]}, {"of": "From the path's start over the saddle. The molecule can desorb instead, so this doesn't rank gases by how readily they react. The products lie above this saddle, so the whole step can be far slower.", "rates": [{"celsius": 100, "log10_per_second": {"r²SCAN+rVV10": -8.7, "HSE06-D3(BJ)": -8.1, "rev-vdW-DF2": -6.5, "RPBE": -7.3}, "spread_in_decades": 2.2}, {"celsius": 200, "log10_per_second": {"r²SCAN+rVV10": -4.5, "HSE06-D3(BJ)": -4.1, "rev-vdW-DF2": -2.8, "RPBE": -3.4}, "spread_in_decades": 1.7}, {"celsius": 300, "log10_per_second": {"r²SCAN+rVV10": -1.8, "HSE06-D3(BJ)": -1.5, "rev-vdW-DF2": -0.4, "RPBE": -0.9}, "spread_in_decades": 1.4}, {"celsius": 400, "log10_per_second": {"r²SCAN+rVV10": 0.1, "HSE06-D3(BJ)": 0.4, "rev-vdW-DF2": 1.3, "RPBE": 0.8}, "spread_in_decades": 1.2}]}, {"of": "Backwards from the path's end over the saddle. The molecule can desorb instead, so this doesn't rank gases by how readily they react.", "rates": [{"celsius": 100, "log10_per_second": {"r²SCAN+rVV10": 10.7, "HSE06-D3(BJ)": 9.9, "rev-vdW-DF2": 11.0, "RPBE": 9.6}, "spread_in_decades": 1.1}, {"celsius": 200, "log10_per_second": {"r²SCAN+rVV10": 11.0, "HSE06-D3(BJ)": 10.3, "rev-vdW-DF2": 11.2, "RPBE": 10.1}, "spread_in_decades": 0.9}, {"celsius": 300, "log10_per_second": {"r²SCAN+rVV10": 11.2, "HSE06-D3(BJ)": 10.6, "rev-vdW-DF2": 11.4, "RPBE": 10.5}, "spread_in_decades": 0.8}, {"celsius": 400, "log10_per_second": {"r²SCAN+rVV10": 11.3, "HSE06-D3(BJ)": 10.8, "rev-vdW-DF2": 11.5, "RPBE": 10.7}, "spread_in_decades": 0.7}]}]}, "notes": ["HSE06-D3(BJ)'s exact exchange is on VASP's coarser grid (PRECFOCK = Fast). "], "states": {"about": "All of these are r²SCAN+rVV10's, unless a key names another method. An atom's number is its place in the cell, and a bonded neighbour is any atom within about 1.3 times the sum of the covalent radii, which at a saddle can be a mere contact. Energies count from the surface before the step, with any arriving gas far away. An imaginary wavenumber is from DFT's curvature along a direction that the optimiser's model gave, so its size is roughly a lower limit. Stiff vibrations are the harmonic ones above 1300 cm⁻¹, of the atoms around the reacting bonds alone. A slab's gap and edges are those of the whole thin slab at its k-points, surface states and underside included, so they aren't the material's own. Where a molecule has no bound empty level, its LUMO is a state of its box. The dipole is the whole cell's, and is positive where its positive end is on top. Bader's charges are from VASP's smooth valence density, in basins that critic2 found, and in tests lay up to 0.23 e from those of our DFT code (about 6% of Si's, and 10% of H's). ", "in_order": [{"state": "the surface before the step", "is": "a minimum", "lengths_Å": {"Ti112–F114": 1.79}, "stiff_vibrations_per_cm": [3645], "bonded_neighbours_Å": {"Ti112": "F113 1.75, F114 1.79, F115 1.80, O98 1.79, O105 2.29", "F114": "Ti112 1.79"}, "bader_charges_e": {"Ti112": 2.4, "F114": -0.65}, "gap_eV": {"r²SCAN+rVV10": 4.53, "HSE06-D3(BJ)": 5.96}, "band_edges_from_the_vacuum_eV": {"r²SCAN+rVV10": {"highest_filled": -8.47, "lowest_empty": -3.94}, "HSE06-D3(BJ)": {"highest_filled": -9.4, "lowest_empty": -3.44}}, "dipole_e_Å": -0.37}, {"state": "the arriving gas", "is": "a molecule of NH₃", "lengths_Å": {"N116–H117": 1.01}, "stiff_vibrations_per_cm": [1663, 1665, 3449, 3570, 3574], "bonded_neighbours_Å": {"N116": "H118 1.01, H117 1.01, H119 1.01", "H117": "N116 1.01"}, "bader_charges_e": {"N116": -1.23, "H117": 0.41}, "homo_lumo_gap_eV": {"r²SCAN+rVV10": 6.21, "HSE06-D3(BJ)": 6.75}}, {"state": "the path's start", "is": "a minimum", "energy_eV": -1.09, "lengths_Å": {"H117–F114": 2.62, "Ti112–N116": 2.26, "N116–H117": 1.01, "Ti112–F114": 1.84}, "stiff_vibrations_per_cm": [1639, 1651, 3443, 3563, 3567, 3607], "bonded_neighbours_Å": {"Ti112": "F113 1.76, F115 1.84, F114 1.84, O98 1.82, O105 2.35, N116 2.26", "F114": "Ti112 1.84", "N116": "H117 1.01, H119 1.02, H118 1.02, Ti112 2.26", "H117": "N116 1.01"}, "bader_charges_e": {"Ti112": 2.42, "F114": -0.7, "N116": -1.28, "H117": 0.48, "sum over the atoms from the gas": 0.12}, "gap_eV": {"r²SCAN+rVV10": 4.47, "HSE06-D3(BJ)": 5.9}, "dipole_e_Å": 0.37}, {"state": "the saddle", "is": "a saddle", "energy_eV": 0.46, "lengths_Å": {"H117–F114": 1.35, "Ti112–N116": 2.08, "N116–H117": 1.12, "Ti112–F114": 3.26}, "angles_deg": {"N116–H117–F114": 165, "Ti112–F114–H117": 46, "H117–N116–Ti112": 99, "F114–Ti112–N116": 49}, "stiff_vibrations_per_cm": [1316, 1562, 1646, 1924, 3148, 3481, 3568], "bonded_neighbours_Å": {"Ti112": "F113 1.76, F115 1.78, O98 1.78, O105 2.20, N116 2.08", "F114": "none", "N116": "H119 1.01, H118 1.02, H117 1.12, Ti112 2.08", "H117": "N116 1.12"}, "bader_charges_e": {"Ti112": 2.36, "F114": -0.78, "N116": -1.4, "H117": 0.6}, "gap_eV": {"r²SCAN+rVV10": 3.64, "HSE06-D3(BJ)": 5.15}, "dipole_e_Å": 0.19}, {"state": "the path's end", "is": "a minimum", "energy_eV": 0.38, "lengths_Å": {"H117–F114": 1.03, "Ti112–N116": 1.99, "N116–H117": 1.45, "Ti112–F114": 3.72}, "stiff_vibrations_per_cm": [1313, 1539, 2059, 3458, 3459, 3548], "bonded_neighbours_Å": {"Ti112": "F113 1.76, F115 1.79, O98 1.80, O105 2.28, N116 1.99", "F114": "H117 1.03", "N116": "H118 1.02, H119 1.02, Ti112 1.99", "H117": "F114 1.03"}, "bader_charges_e": {"Ti112": 2.34, "F114": -0.79, "N116": -1.38, "H117": 0.69}, "gap_eV": {"r²SCAN+rVV10": 4.06, "HSE06-D3(BJ)": 5.42}, "dipole_e_Å": 0.01}, {"state": "the surface after the step", "is": "a minimum", "lengths_Å": {"Ti112–N116": 1.94}, "stiff_vibrations_per_cm": [1536, 3468, 3562, 3572], "bonded_neighbours_Å": {"Ti112": "F113 1.76, F115 1.80, O98 1.81, O105 2.31, N116 1.94", "N116": "H118 1.02, H119 1.02, Ti112 1.94"}, "bader_charges_e": {"Ti112": 2.33, "N116": -1.37}, "gap_eV": {"r²SCAN+rVV10": 3.87, "HSE06-D3(BJ)": 5.16}, "band_edges_from_the_vacuum_eV": {"r²SCAN+rVV10": {"highest_filled": -7.37, "lowest_empty": -3.5}, "HSE06-D3(BJ)": {"highest_filled": -8.11, "lowest_empty": -2.95}}, "dipole_e_Å": -0.1}, {"state": "the leaving gas", "is": "a molecule of HF", "lengths_Å": {"H117–F114": 0.92}, "stiff_vibrations_per_cm": [4058], "bonded_neighbours_Å": {"F114": "H117 0.92", "H117": "F114 0.92"}, "bader_charges_e": {"F114": -0.78, "H117": 0.78}, "homo_lumo_gap_eV": {"r²SCAN+rVV10": 9.71, "HSE06-D3(BJ)": 10.73}}]}, "structures": {"about": "Positions in Å of the reacting groups and the atoms that hold them, with the vacuum along +z. The slab is periodic in its plane, so two bonded atoms may be printed a cell apart. The minima and saddles are r²SCAN+rVV10's.", "the path's start": "O98 1.60 11.18 13.85; O105 4.68 11.45 14.13; Ti112 2.66 11.34 15.31; F113 1.48 11.26 16.62; F114 3.29 9.61 15.37; F115 2.86 13.17 15.24; N116 4.18 11.62 16.96; H117 4.37 10.76 17.46; H118 5.05 11.98 16.59; H119 3.83 12.31 17.63", "the saddle": "O98 1.69 11.15 13.83; O105 4.62 11.27 14.03; Ti112 2.77 11.57 15.19; F113 1.60 11.62 16.51; F114 2.98 8.32 15.07; F115 3.20 13.29 15.21; N116 3.80 10.21 16.39; H117 3.45 9.25 15.92; H118 4.81 10.24 16.37; H119 3.48 10.25 17.36", "the path's end": "O98 1.68 11.15 13.84; O105 4.62 11.38 14.09; Ti112 2.67 11.71 15.23; F113 1.43 11.93 16.45; F114 3.10 8.02 15.45; F115 3.23 13.41 15.19; N116 3.54 10.30 16.33; H117 3.23 8.97 15.84; H118 4.55 10.33 16.39; H119 3.17 10.30 17.28"}, "notes_on_the_results": {"doubts": ["Another proposed path, which might be lower, came to nothing in DFT. The path has a hump, at which no saddle was found."]}, "run_times": ["search for the lowest product with the learned potential PET-MAD and D3(BJ), 2 runs (117 to 119 atoms): 379 to 560 s each on 16 vCPUs (AMD EPYC, Intel Xeon).", "first guesses at the step's saddles with the learned potential PET-MAD and D3(BJ), 2 runs (117 to 119 atoms): 298 to 607 s each on 16 vCPUs (AMD EPYC, Intel Xeon).", "relaxations with a learned potential, and not DFT, 3 runs (115 to 119 atoms): 36 to 56 s each on one shared H100.", "checks of the proposed structures with the learned potential PET-MAD and D3(BJ), 3 runs (117 to 119 atoms): 44 to 505 s each on 8 vCPUs (AMD EPYC).", "r²SCAN+rVV10 relaxation in VASP, with the learned potential PET-MAD choosing the steps, 15 runs (112 to 119 atoms): 324 to 1,141 s each on 32 vCPUs (AMD EPYC, Intel Xeon).", "r²SCAN+rVV10 single point in VASP, after a rough start in RPBE, 18 runs (112 to 119 atoms): 253 to 1,177 s each on 32 vCPUs (AMD EPYC, Intel Xeon).", "r²SCAN+rVV10 relaxation of a molecule in VASP, with the learned potential PET-MAD choosing the steps, 3 runs (2 to 5 atoms): 54 to 355 s each on 8 vCPUs (AMD EPYC, Intel Xeon).", "r²SCAN+rVV10 single point of a molecule in VASP, after a rough start in RPBE, 3 runs (2 to 5 atoms): 79 to 120 s each on 8 vCPUs (AMD EPYC, Intel Xeon).", "search for the step's paths with the learned potential PET-MAD and D3(BJ) (119 atoms): 4,534 s on 16 vCPUs (AMD EPYC).", "searches for saddles and their ends with a learned potential, and not DFT, 3 runs (119 atoms): 28 to 328 s each on one shared H100.", "turning groups about their bonds, with no energies: 2 s on 4 vCPUs (Intel Xeon).", "r²SCAN+rVV10 search for saddles and their ends in VASP, with the learned potential PET-MAD choosing the steps (119 atoms): 25,615 s on 32 vCPUs (Intel Xeon).", "rev-vdW-DF2 single point in VASP, after a rough start in RPBE, 6 runs (115 to 119 atoms): 248 to 751 s each on 16 vCPUs (AMD EPYC, Intel Xeon).", "RPBE single point in VASP, after a rough start in RPBE, 6 runs (115 to 119 atoms): 206 to 507 s each on 16 vCPUs (AMD EPYC, Intel Xeon).", "HSE06-D3(BJ) single point in VASP, after a rough start in RPBE, 6 runs (115 to 119 atoms): 370 to 2,456 s each on 32 vCPUs (AMD EPYC, Intel Xeon).", "rev-vdW-DF2 single point of a molecule in VASP, after a rough start in RPBE, 2 runs (2 to 4 atoms): 33 to 43 s each on 8 vCPUs (Intel Xeon).", "RPBE single point of a molecule in VASP, after a rough start in RPBE, 2 runs (2 to 4 atoms): 15 to 20 s each on 8 vCPUs (Intel Xeon).", "HSE06-D3(BJ) single point of a molecule in VASP, after a rough start in RPBE, 2 runs (2 to 4 atoms): 26 to 30 s each on 8 vCPUs (Intel Xeon).", "r²SCAN+rVV10 force constants by finite differences in VASP, 5 runs (115 to 119 atoms): 3,984 to 12,747 s each on 32 vCPUs (AMD EPYC, Intel Xeon).", "r²SCAN+rVV10 force constants by finite differences in VASP, 2 runs (2 to 4 atoms): 313 to 578 s each on 8 vCPUs (Intel Xeon)."]}